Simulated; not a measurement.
{"series": "Mo(CH2CHCH2)Cp(CO)2* + O* → MoCp(CO)2* + CH2CH(CH2)O* (Cp is cyclopentadienyl, C5H5) on Mo(110)", "what_changes": "the layer that covers the face", "about": "These values are gathered from the members' own records, and the series may have further members that aren't given here. A pair of members is compared in the methods that have both. The methods disagree on it if two put it in opposite orders, each by more than any stated margin, and it's otherwise too close to tell if one is within that margin. Signs are counted likewise. A percentage is null where the mean size is within the margin. Agreement between methods doesn't show that they're right.", "quantities": [{"quantity": "the top above the reactants, in eV", "methods_and_checks": ["Plane-wave PAW DFT. rev-vdW-DF2 made the structures and vibrations, from starts that learned potentials proposed, and r²SCAN+rVV10, optB88-vdW and RPBE are single points on those structures. optB88-vdW is close kin to rev-vdW-DF2, so their agreement shows little. RPBE has no dispersion, so it binds large fragments too weakly, to the slab and to each other. A star marks what is adsorbed. Energies are electronic, with no zero-point energy unless they say so. PET-MAD ran with D3 dispersion. A covered cell keeps its whole layer, and no barrier to getting through that is counted. Against 15 barriers of small molecules on Ru, Rh, Ir and NiAl, derived from measurements (three are those of functionals that match molecular beams, one of them RPBE), the mean absolute error was 0.41 eV (46% of the mean size) in rev-vdW-DF2, 0.50 (55%) in r²SCAN+rVV10, 0.35 (39%) in optB88-vdW and 0.16 (18%) in RPBE. On average rev-vdW-DF2 put the 7 from the gas 0.56 eV (77%) too low, the 5 splittings on the surface 0.29 eV (31%) too low and the 3 recombinations 0.28 eV (22%) too high. In rev-vdW-DF2, 29 differences between them of over 0.2 eV (0.87 on average) were 58% off, and 86% had the right sign. So rev-vdW-DF2 missed our pass mark (0.2 eV and 25%, with differences under 50% off and 85% right in sign). RPBE met it. Trends between faces are barely tested. No measured case had a halogen, a precursor or a large ligand, or was on Mo or a silicide. That check is of clean faces. Among spectators only two values were checked, water's binding among O on Ru and CO's barrier to burning among O on Rh (with 0.44 of a layer, against the measured 0.5), and the mean absolute error was 0.18 eV (20% of the mean size) in rev-vdW-DF2, 0.33 (37%) in r²SCAN+rVV10, 0.18 (21%) in optB88-vdW and 0.27 (30%) in RPBE. These are too few for a pass."], "members": [{"member": "none", "note": "On the lowest proposed path DFT couldn't converge this step's saddle, so the barrier is only an estimate, which may be too high or too low.", "rev-vdW-DF2": 1.39, "r²SCAN+rVV10": 1.44, "optB88-vdW": 1.39, "RPBE": 1.36}, {"member": "O*, 8 in the cell, or 4.6 a nm²", "note": "On the lowest proposed path DFT couldn't converge this step's saddle, so the barrier is only an estimate, which may be too high or too low. Its own record lists doubts.", "r²SCAN+rVV10": 2.05, "optB88-vdW": 1.85, "RPBE": 1.75}]}]}